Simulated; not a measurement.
{"formula": "Rb2Zn(N3)4", "space_group": "Pca2_1", "property": "effective masses", "method": {"name": "r²SCAN without spin–orbit coupling or phonons, as the bare bands' conductivity masses, averaged over each edge's carriers at 300 K", "program": "The DFT code and BoltzTraP2 26.3.1"}, "notes": ["A carrier's mass is the harmonic mean over directions.", "The distance to the next band is the least at one k-point, among the states within 0.1 eV of the edge.", "A density-of-states mass gives the effective density of states at 300 K, and can lie under the conductivity mass where a band isn't parabolic.", "Values are capped at 50 mₑ. A heavier mass is only rough, and the interpolation's noise can make it far too light.", "Coordinates of k are in the reciprocal axes of the conventional cell.", "The remaining notes are on the crystal's structure and ground state.", "r²SCAN makes azides too stable beside N₂. So an azide can seem stable though the real one would release energy by giving off N₂.", "The gap in r²SCAN is typically 20 to 30% too narrow, by our tests."], "caution": "Some of these results are doubtful; see the notes after them.", "structure": {"cell": {"a": 20.618, "b": 6.642, "c": 7.277}, "sites": [["Rb", "4a", 0.014, 0.1788, 0], ["Rb", "4a", 0.1959, 0.1811, 0.2398], ["Zn", "4a", 0.1294, 0.5581, 0.7659], ["N", "4a", 0.0493, 0.4396, 0.6534], ["N", "4a", 0.0553, 0.2232, 0.3989], ["N", "4a", 0.0533, 0.3304, 0.524], ["N", "4a", 0.0933, 0.8186, 0.2004], ["N", "4a", 0.1047, 0.8574, 0.736], ["N", "4a", 0.1077, 0.6762, 0.1189], ["N", "4a", 0.1227, 0.5275, 0.0371], ["N", "4a", 0.1338, 0.005, 0.7756], ["N", "4a", 0.1596, 0.1547, 0.8148], ["N", "4a", 0.2062, 0.5287, 0.6043], ["N", "4a", 0.2272, 0.6831, 0.5436], ["N", "4a", 0.2514, 0.8291, 0.983]], "relaxed_in": "r²SCAN", "starting_structure": "a calculated one from the Materials Project"}, "values": {"electron_mass_mₑ": 4.9, "electron_masses_by_direction_mₑ": {"along b": 1.9, "along c": 17, "along a": "over 50"}, "electron_density_of_states_mass_mₑ": 7.9, "effective_density_of_conduction_states_at_300_K_per_cm3": 5.6e+20, "conduction_bottom_at": "near k = (0.17, 0.5, 0.28)", "distance_to_the_next_conduction_band_eV": 0.0, "hole_mass_mₑ": 25, "hole_masses_by_direction_mₑ": {"along c": 13, "along a": 31, "along b": "over 50"}, "hole_density_of_states_mass_mₑ": 14, "effective_density_of_valence_states_at_300_K_per_cm3": 1.3e+21, "valence_top_at": "Γ", "distance_to_the_next_valence_band_eV": 0.0}, "ground_state": {"method": "r²SCAN", "program": "dft", "energy_above_hull_meV_per_atom": 173, "magnetic_order": "none"}, "notes_on_the_results": {"notes": ["Electrons, whose edge lies at a point near k = (0.17, 0.5, 0.28): 1.87 mₑ along b, 16.7 along c and 63 along a, with a harmonic mean of 4.91. Their density-of-states mass, with all bands and valleys, is 7.88 mₑ. At the edge's own wavevector, the next band lies 0.02 eV higher. Among the states within 0.1 eV of the edge, that vertical distance falls to zero.", "Holes, whose edge lies at Γ: 13.2 mₑ along c, 31.3 along a and 79 along b, with a harmonic mean of 24.9. Their density-of-states mass, with all bands and valleys, is 13.8 mₑ. At the edge's own wavevector, the next band lies 0.04 eV lower. Among the states within 0.1 eV of the edge, that vertical distance falls to zero.", "HSE06 puts the conduction bottom at zone-boundary point k = (0, 0.5, 0), so the electrons' masses may differ from these.", "HSE06 puts the valence top at zone-boundary point k = (0, 0.5, 0), so the holes' masses may differ from these."], "on_the_method": {"known_error": "We have no test on bands as narrow as its electrons' and holes', whose masses depend strongly on the functional, and whose real carriers often hop as small polarons."}}, "run_times": {"this_property": ["r²SCAN single point with band energies, 6 runs (60 atoms, 12 k-points): from 12 s (bands at 2 k-points) to 6.5 min (bands at 320 k-points) on 16 vCPUs (AMD EPYC), summing to 16 min.", "BoltzTraP2, band interpolation and Boltzmann transport (60 atoms, 24 bands, 266 irreducible k-points): 3 s on 4 vCPUs (AMD EPYC).", "Together these used 4.3 vCPU-hours."]}}